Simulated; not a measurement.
{"formula": "RhPSe", "space_group": "P2_13", "property": "point defect", "of": {"defect": "As on Se's site"}, "method": {"name": "HSE06 supercell at one k-point, with the atoms held where r²SCAN left them after a search in PBEsol, and corrected for its size", "program": "VASP 6.6.1, with our DFT code for the band gap and the permittivities, and pydefect 0.10.1 for the correction", "known_error": "Only two deep acceptors' levels were checked, which were 0.06 and 0.13 eV deeper than measured."}, "notes": ["Charges from +1 to −1 were calculated, in a supercell of 48 atoms whose images lie 10.1 Å apart. There, at one mean-value k-point, away from Γ, VASP relaxed eight defect structures with PBEsol, and then, with r²SCAN, the best at each charge that the defect held. A relaxation stops, often at its first step in the second functional, once it is predicted to gain under 4 meV more in the first or 8 meV in the second, and that gain is counted. One that runs out of steps may have up to 50 meV left. The size correction (after Kumagai and Oba) uses a static permittivity of 20.", "This method can miss carriers that trap themselves on low-spin Co in its oxides, so it may miss one on Rh here, and a shallow level may in truth be deep.", "Only the nearest neighbours are listed, so longer bonds may be left out.", "A shallow level's depth isn't the hybrid's own, since the model takes its mass and permittivity from the study in r²SCAN.", "The remaining notes are on the crystal's structure and ground state.", "A real form can lie above another if it is made at high pressure or temperature. DFT can also misrank two forms, as r²SCAN puts rutile above anatase, and hcp Co above bcc.", "The gap in r²SCAN is typically 20 to 30% too narrow, by our tests."], "caution": "Some of these results are doubtful; see the notes after them.", "structure": {"cell": {"a": 5.826}, "sites": [["Rh", "4a", 0.0138, 0.0138, 0.0138], ["P", "4a", 0.6135, 0.6135, 0.6135], ["Se", "4a", 0.3847, 0.3847, 0.3847]], "relaxed_in": "r²SCAN", "starting_structure": "a calculated one from the Materials Project"}, "values": {"host_band_gap_eV": 1.85, "stable_charges": [0, -1], "transition_levels": [{"charges": "0/-1", "above_valence_band_eV": 0.01, "below_conduction_band_eV": 1.84, "kind": "shallow acceptor"}]}, "ground_state": {"method": "r²SCAN", "program": "our DFT code", "energy_above_hull_meV_per_atom": 20, "magnetic_order": "none"}, "notes_on_the_results": {"notes": ["VASP then ran HSE06 on two of the defect's structures and on the perfect cell, with the atoms held. Those are the states that were stable in r²SCAN or might become so, and the hybrid hasn't tested any other charge. The valence-band top is the perfect cell's highest level, moved by r²SCAN's step from its k-point to the true top, and the gap of 1.8 eV is HSE06's by our DFT code.", "As the Fermi level rises through the gap, the defect's charge goes from 0 to −1. (0/−1) is shallow: no deeper state of its hole was found, and a hydrogen-like model with a calculated band mass of 0.4 free-electron masses binds it by roughly 0.013 eV. No positive state was found to be stable in the gap.", "Counting from the valence-band top, the study from r²SCAN's energies, in the same gap, has (0/−1) shallow, about 0.013 eV from the valence-band top by a hydrogen-like model.", "At a charge of −1, it has 1 P at 2.30 Å and 3 Rh at 2.50 Å, where Se had 1 P at 2.31 Å and 3 Rh at 2.51 Å.", "In HSE06 some of the charge is in a band at a charge of 0, so that state is left out.", "These further numbers aren't settled. A state at a charge of 0 isn't counted, since some of the charge is in a band. If it is counted, then by HSE06's own states, at 0 and −1, (0/−1) lies 0.20 eV above the valence-band top. The energy of so spread a hole depends on the cell. At its one k-point, the perfect crystal's highest filled level lies 0.28 eV below the valence-band top, and the hole gains up to 0.17 eV by exchange with itself.", "The remaining notes are on the crystal's structure and ground state.", "The crystal lies 20 meV per atom above another structure of this formula, one from Alexandria in space group Pca2_1."]}, "run_times": {"this_property": ["Our DFT code, r²SCAN single point (12 atoms, 54 k-points): 7 s on 4 vCPUs (AMD EPYC).", "Our DFT code, HSE06 single point with band energies (12 atoms, 5×5×5 k-mesh, bands at 3 k-points): 1.7 min on 16 vCPUs (AMD EPYC).", "Our DFT code, r²SCAN single point with band energies (12 atoms, 5×5×5 k-mesh, bands at 4 k-points): 11 s on 4 vCPUs (AMD EPYC).", "Our DFT code, r²SCAN DFPT Γ-point phonons, permittivity and Born charges with their ground state (12 atoms, 5×5×5 k-mesh, further k-points of its own for the field's response): 39 s on 16 vCPUs (AMD EPYC).", "pydefect, finite-size charge corrections, 8 runs: 2 to 3 s each on 4 vCPUs, summing to 17 s.", "Its runs, timed or not, include those on the perfect crystal, and the semilocal search for the defect's structures."]}}